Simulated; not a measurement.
{"formula": "Ca6IrZn", "space_group": "Amm2", "property": "magnetic moments under pressure", "method": {"name": "r²SCAN, from cells of slightly less and more volume with the shape and atoms relaxed, at 0 K", "program": "dft", "known_error": "In our tests of r²SCAN on three strongly magnetic metals, the net moment's fall with pressure was within 12% of the measured one in two of them, but three times too small in YFe₂, and in 29 crystals whose d ln m/d ln V was 1 or more, another meta-GGA found no magnetic order in half, and typically differed by a factor of two in the rest."}, "notes": ["The values leave out spin–orbit coupling."], "caution": "The crystal's structure or ground state is in some doubt; see the notes after the results.", "structure": {"cell": {"a": 9.519, "b": 4.141, "c": 12.856}, "sites": [["Ca", "2a", 0, 0, 0], ["Ca", "2b", 0.5, 0, 0.1526], ["Ca", "4c", 0.1726, 0, 0.737], ["Ca", "4c", 0.3005, 0, 0.4382], ["Ir", "2a", 0, 0, 0.3448], ["Zn", "2b", 0.5, 0, 0.833]], "relaxed_in": "r²SCAN", "starting_structure": "a calculated one from the Open Quantum Materials Database"}, "values": {"log_moment_slope_with_log_volume": -1.69, "hydrostatic_bulk_modulus_GPa": 25.6}, "ground_state": {"method": "r²SCAN", "program": "dft", "energy_above_hull_meV_per_atom": 22, "magnetic_order": "ferromagnetic", "kind_of_order_is_decided_in_this_method": false}, "notes_on_the_results": {"notes": ["With 2% less and more volume (steps of 0.02 in ln V), and the shape and atoms relaxed, in the same magnetic order, the pressure changes by +0.53 and −0.49 GPa, which is a bulk modulus of 25.6 GPa. Each 1% of volume changes a by 0.30%, b by 0.12% and c by 0.57%.", "The integral of the spin density's size, which is 0.09 μB per atom, changes by +3.14% when squeezed and by −3.60% when stretched, so d ln m/d ln V is −1.69. The net moment changes by −0.006 and −0.001 μB per formula unit.", "The remaining notes are on the crystal's structure and ground state.", "DFT often gives a metal weak moments that the real one lacks, so this one's may not be real."]}, "run_times": {"this_property": ["r²SCAN relaxation in a fixed cell, 8 runs (8 atoms, 400 k-points, spin-polarised): from 60 s (1 step) to 2.6 min (2 steps) on 16 vCPUs, summing to 15 min."]}}